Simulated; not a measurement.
{"formula": "NaBi2OsO6", "space_group": "R3", "property": "relaxed structure and formation energy", "method": {"name": "r²SCAN", "program": "dft", "known_error": "On oxides and halides in our tests, it missed measured formation enthalpies by 0.07 eV per atom and volumes by 1% on average. Its competing phases and elements may have used any of our builds. Put on one zero, their energies agreed within 0.13 meV per atom in nine of ten, but about one magnetic run in fifty ended in another state."}, "notes": ["A learned potential took the relaxation's first steps, and DFT finished it. No distortion of lower symmetry was looked for, except any that an order of spins or orbitals brings, so the crystal may be unstable against one.", "The values with spin–orbit coupling rest on a further run, with no atom moved and the spins started along c. All the others leave it out. In our tests on four compounds of Pb, formation energies lay 0.12 eV per atom below measured enthalpies on average without the coupling, and 0.03 below with it.", "The hull is built from a list of measured and predicted phases of these elements, in the same method. Most of those were relaxed by a learned potential and then loosely by DFT, which in a few left the potential's cell as it was.", "In our tests the cohesive energies of 22 transition metals missed by 0.4 eV per atom on average, and a compound carries its elements' errors in proportion.", "Without spin–orbit coupling, which lowers free atoms of Tl, Pb, Bi and Po, the cohesive energy is too high.", "A label such as Bi1 counts that element's sites, in the structure's order.", "The formation energy is relative to bcc Na, rhombohedral Bi, hcp Os and O₂ molecules.", "Our list of phases has no other structure of this formula, so none was compared.", "Its gap is called direct or indirect in the zone of the magnetic cell, which is twice as large as the crystal's primitive cell and folds its bands.", "With spin–orbit coupling a gap in r²SCAN is usually too narrow, so it needn't be nearer the real one than the gap without.", "The magnetic orders were compared without spin–orbit coupling, which is strong on Os, and can change which is lowest.", "r²SCAN can choose the wrong magnetic order, or give one to a crystal that really has none."], "caution": "Some of these results are doubtful; see the notes after them.", "values": {"formation_energy_eV_per_atom": -1.329, "energy_above_hull_meV_per_atom": 35, "cohesive_energy_eV_per_atom": 4.41, "band_gap_eV": 1.06, "gap_is_direct": false, "least_direct_gap_eV": 1.2, "density_g_per_cm3": 8.79, "volume_Å3_per_atom": 13.73, "magnetic_order": "antiferromagnetic", "kind_of_order_is_decided_in_this_method": true, "net_moment_μB_per_formula_unit": 0.0, "formation_energy_with_spin_orbit_eV_per_atom": -1.237, "band_gap_with_spin_orbit_eV": 0.73, "dimensions_of_bonding": 3, "is_polar": true, "nearest_neighbours_Å": {"Os–O": 1.97, "Na–O": 2.23, "Bi–O": 2.33}, "neighbours": {"Na": "6 O (3 at 2.23 and 3 at 2.40 Å) [NaO₆ octahedron, angles 80 to 104°]", "Bi1": "6 O (3 at 2.37 and 3 at 2.39 Å)", "Bi2": "6 O (3 at 2.33 and 3 at 2.47 Å)", "Os": "6 O (3 at 1.97 and 3 at 1.98 Å) [OsO₆ octahedron, angles 83 to 97°]", "O1": "1 Os at 1.98 Å, 1 Na at 2.23 Å and 2 Bi at 2.33 and 2.39 Å", "O2": "1 Os at 1.97 Å, 2 Bi at 2.37 and 2.47 Å and 1 Na at 2.40 Å"}, "shortest_distances_of_other_pairs_Å": {"Bi–Os": 3.04, "Na–Bi": 3.17, "Na–Os": 3.98}, "lowest_mixture_of_other_formulas": [{"formula": "Bi2O3", "space_group": "P2_1/c", "share_of_atoms": 0.5, "formation_energy_eV_per_atom": -1.284, "structure_is_from": "the Materials Project"}, {"formula": "NaOsO3", "space_group": "P2_1/m", "share_of_atoms": 0.5, "formation_energy_eV_per_atom": -1.445, "structure_is_from": "our own calculations"}], "energy_above_that_mixture_meV_per_atom": 35}, "structure": {"cell": {"a": 5.753, "c": 14.374}, "sites": [["Na", "3a", 0, 0, 0], ["Bi", "3a", 0, 0, 0.2203], ["Bi", "3a", 0, 0, 0.7253], ["Os", "3a", 0, 0, 0.5137], ["O", "9b", 0.0337, 0.7558, 0.6023], ["O", "9b", 0.0791, 0.3419, 0.1119]], "relaxed_in": "r²SCAN", "before_relaxation": {"source": "a calculated one from the Alexandria database", "space_group": "R3", "cell": {"a": 5.805, "c": 14.81}, "sites": [["Na", "3a", 0, 0, 0], ["Bi", "3a", 0, 0, 0.2187], ["Bi", "3a", 0, 0, 0.724], ["Os", "3a", 0, 0, 0.5158], ["O", "9b", 0.0251, 0.7492, 0.6034], ["O", "9b", 0.0741, 0.3456, 0.1141]]}}, "notes_on_the_results": {"notes": ["Through its 6 O, Na shares a face with 1 Bi, edges with 3 Bi, and corners with 3 Bi and 6 Os. Through its 6 O, Bi1 shares a face with 1 Na, edges with 3 Os, and corners with 3 Na and 6 Bi (Bi–O–Bi 114 to 123°). Through its 6 O, Bi2 shares a face with 1 Os, edges with 3 Na, and corners with 6 Bi (Bi–O–Bi 114 to 123°) and 3 Os. Through its 6 O, Os shares a face with 1 Bi, edges with 3 Bi, and corners with 6 Na and 3 Bi.", "In its magnetic order, a distortion strains the crystal by up to 0.3% and shifts atoms by up to 0.02 Å, which is averaged out in the structure that is given.", "Without a U, the gap in r²SCAN of a compound with moments on an open d shell can be several times too narrow."]}, "run_times": {"relaxation_and_ground_state": ["The learned potential PET-MAD, first guess at the structure, which DFT may not use (10 atoms): 10 s on 4 vCPUs (AMD EPYC).", "r²SCAN single point, 5 runs: from 15 s (10 atoms, 4×4×4 k-mesh, spin-polarised) to 26 s (10 atoms, 5×5×5 k-mesh, spin-polarised, light settings) on 4 vCPUs (Intel Xeon), summing to 93 s.", "r²SCAN single point, 5 runs (spin-polarised): from 5 s (10 atoms, 7×7×7 k-mesh) to 41 s (20 atoms, 150 k-points) on 16 vCPUs, summing to 82 s.", "r²SCAN relaxation, 2 runs (spin-polarised): 19 s (10 atoms, 5×5×5 k-mesh, 7 steps) and 29 s (20 atoms, 36 k-points, 6 steps) on 16 vCPUs (Intel Xeon).", "r²SCAN single point with band energies, 3 runs (20 atoms, spin-polarised): from 6 s (24 k-points, bands at 14 k-points) to 76 s (150 k-points, bands at 74 k-points) on 16 vCPUs, summing to 1.9 min.", "r²SCAN+SOC single point with band energies, 2 runs (20 atoms, 24 k-points): 39 s (bands at 14 k-points) and 1.7 min (with a search for the band edges over many further k-points) on 16 vCPUs (Intel Xeon).", "Together these used 1.8 vCPU-hours."]}}